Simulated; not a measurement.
{"material": "amorphous Ni₅₀W₃₃B₁₇", "nominal_atomic_percent": {"B": 17.0, "Ni": 50.0, "W": 33.0}, "how_its_cells_were_made": "The learned potential PET-MAD-S 1.6 cooled 6 melts of about 100 atoms (starting temperature 4000 to 4400 K) at 110 to 120 K/ps, with its pressure corrected to DFT's, to 45% of their starting temperature, and then to 300 K in a few ps. VASP, in r²SCAN at one k-point, without spin, then relaxed each glass's atoms and volume at 0 K. So fast a quench leaves more disorder than a real glass has, and the composition may really crystallise or unmix.", "cell": "Number 4 of 6. One cell's values scatter about the glass's.", "atoms_in_the_cell": {"B": 18, "Ni": 52, "W": 34}, "structure": {"method": "A learned potential's quench, relaxed in r²SCAN by VASP.", "cubic_cell_side_angstrom": 10.62, "positions_angstrom": {"B": [[10.06, 4.59, 3.22], [0.37, 7.2, 6.73], [5.79, 7.18, 3.45], [3.64, 8.21, 6.59], [0.12, 9.1, 7.01], [3.08, 2.99, 5.07], [7.88, 3.54, 9.54], [2.55, 0.69, 8.58], [7.36, 0.81, 0.69], [10.46, 6.18, 9.88], [7.12, 6.63, 4.63], [7.87, 9.71, 5.27], [1.23, 8.08, 8.19], [0.9, 9.92, 3.52], [7.5, 7.38, 7.6], [8.89, 6.49, 10.49], [4.84, 4.36, 10.15], [5.78, 7.86, 8.08]], "Ni": [[9.04, 0.82, 7.63], [8.06, 6.97, 1.64], [6.0, 3.76, 8.57], [7.3, 1.65, 9.25], [9.13, 4.25, 5.05], [4.83, 8.42, 9.9], [9.59, 8.48, 0.47], [4.36, 1.67, 9.07], [6.12, 10.34, 4.64], [6.65, 2.95, 2.66], [7.9, 1.17, 5.52], [8.53, 4.53, 2.06], [0.78, 0.88, 7.36], [8.16, 0.03, 3.41], [1.81, 7.42, 2.79], [5.94, 10.53, 10.12], [9.44, 4.48, 10.39], [3.89, 10.0, 5.56], [5.24, 5.88, 4.85], [4.64, 6.38, 7.04], [0.76, 1.1, 2.81], [2.14, 4.91, 2.07], [2.23, 9.62, 7.39], [1.03, 9.4, 1.47], [8.77, 6.2, 3.75], [6.82, 3.28, 5.08], [1.29, 7.64, 10.3], [1.09, 6.04, 8.3], [10.16, 2.28, 5.91], [1.81, 2.49, 8.83], [2.39, 6.53, 6.41], [4.82, 3.88, 3.85], [9.7, 5.57, 6.93], [8.45, 10.16, 9.74], [4.05, 6.44, 2.67], [3.28, 1.78, 6.92], [4.62, 3.91, 6.36], [5.2, 8.95, 2.97], [8.22, 2.57, 0.8], [4.71, 4.46, 1.63], [5.41, 6.15, 9.26], [5.74, 0.69, 2.36], [7.47, 8.35, 3.72], [6.54, 5.42, 2.93], [3.69, 7.75, 4.61], [3.11, 7.49, 8.55], [1.24, 4.86, 10.34], [10.52, 3.87, 8.31], [5.71, 7.18, 1.22], [3.97, 0.56, 0.76], [7.97, 5.57, 8.75], [2.77, 9.7, 9.83]], "W": [[0.42, 6.1, 4.7], [3.17, 2.34, 2.7], [10.52, 6.18, 1.65], [7.23, 7.91, 9.87], [3.06, 10.28, 3.06], [3.01, 3.23, 0.25], [7.25, 9.36, 1.46], [1.42, 8.6, 5.17], [5.97, 8.2, 5.82], [3.31, 4.66, 8.45], [0.29, 9.98, 9.34], [9.56, 0.37, 1.29], [9.6, 7.75, 8.56], [6.85, 5.0, 0.36], [1.9, 0.92, 5.08], [9.92, 8.43, 3.12], [9.0, 7.85, 5.81], [3.43, 8.48, 1.28], [0.25, 3.19, 1.44], [3.41, 6.15, 0.15], [7.08, 5.41, 6.45], [8.3, 3.23, 7.33], [4.67, 9.98, 7.93], [9.96, 1.93, 9.7], [1.62, 3.89, 6.58], [7.29, 9.69, 7.56], [2.86, 5.21, 4.45], [10.02, 10.49, 5.21], [4.82, 1.66, 4.71], [0.96, 3.31, 4.06], [5.66, 2.38, 0.45], [8.97, 2.36, 3.39], [6.04, 1.59, 7.08], [1.63, 1.02, 0.39]]}}, "density": {"method": "The volume that VASP's r²SCAN gave after the learned potential's quench.", "known_error": "Against 31 measured amorphous metals it was 3% high on average, and its root-mean-square error in a change was 9%.", "g_per_cm3": 13.2}, "resistivity": {"method": "Calculated by the Kubo–Greenwood formula, in r²SCAN without spin, by our plane-wave PAW DFT code, at 500 eV on a shifted 3×3×3 mesh. The formula's delta function is broadened to a half-width of 0.1 eV at 1/e of its height. The conductivity is averaged over the axes. The structure is VASP's relaxed one, with no thermal motion, so the temperature enters only by the Fermi function. Spin–orbit coupling, localisation beyond the cell, and a real sample's impurities, voids and surfaces are left out.", "known_error": "It narrowly missed our bar on 93 measured amorphous metals with under 40% of Mn, Fe and Co. It was about 10% low on average, and the root-mean-square error of the logarithm was 26% (32% among films), against 53% for one constant. By a split made afterwards, the 71 that are based on transition metals give 21% against 28%, with 83% of clearly different pairs in the right order, where our bar is 85%. All ten that measure over 300 µΩ cm came out at 0.4 to 0.7 of that. Only one of the 93 held nitrogen, and none was a boride or phosphide of an early transition metal.", "at_300_k_microohm_cm": 152.0, "at_other_broadenings_microohm_cm": {"0.05 eV": 149.0, "0.2 eV": 151.0, "0.4 eV": 147.0}, "notes_on_the_results": {"cautions": ["Among the checked alloys that were calculated at 100 to 200 µΩ cm, one constant did as well as this method (22%), so a small difference from another such alloy may not be real."]}}, "density_of_states": {"method": "Our sums over the same levels, in r²SCAN without spin, by our plane-wave PAW DFT code, each broadened by exp(−x²/s²) with s = 0.15 eV, and counting both spins.", "known_error": "It wasn't checked against measurements. A measured Sommerfeld coefficient is larger than the bare one, by the electrons' coupling to vibrations and spins.", "at_the_fermi_level_per_ev_and_atom": 0.69}, "run_times": ["r²SCAN ground state and Kubo–Greenwood sums in our DFT code (104 atoms): 213 s on 16 vCPUs (AMD EPYC)."]}